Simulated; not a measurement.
{"formula": "Cr3AlC2", "space_group": "P6_3/mmc", "property": "magnetic ground state among collinear orders", "method": {"name": "r²SCAN", "program": "dft", "known_error": "On metals of V to Ni other than oxides and halides in our tests, it told rightly whether a magnet has a net moment or is an antiferromagnet in 82 of 96, made strong magnets' net moments 14% too large on average, and gave moments to 13 of 22 that have no magnetic order. Its competing phases and elements may have used one too. Put on one zero, their energies agreed within 0.13 meV per atom in nine of ten, but about one magnetic run in fifty ended in another state."}, "notes": ["The moments are spins alone, and a site's is that within a sphere whose radius is about 0.4 of its atom's shortest bond.", "A label such as Cr1 counts that element's sites, in the structure's order.", "Moments that are too large can reverse the polarisation's sign, as they do in iron.", "r²SCAN puts the magnetic metals Cr, Fe and Co too low in energy beside many of their compounds, so one that has been made can seem unstable, most of all where that element is among its competing phases.", "In our tests r²SCAN made most magnetic metals' net moments too large, a few by over half. A weak moment can be several times too large, and even a large one may not be real."], "caution": "Some of these results are doubtful; see the notes after them.", "structure": {"cell": {"a": 2.95, "c": 17.325}, "sites": [["Cr", "2a", 0, 0, 0], ["Cr", "4f", "1/3", "2/3", 0.1262], ["Al", "2b", 0, 0, 0.25], ["C", "4f", "1/3", "2/3", 0.5693]], "relaxed_in": "r²SCAN", "starting_structure": "a calculated one from the Open Quantum Materials Database"}, "values": {"magnetic_order": "ferrimagnetic", "kind_of_order_is_decided_in_this_method": true, "net_moment_μB_per_formula_unit": 2.33, "magnetisation_T": 0.42, "site_moments_μB": {"Cr1": -1.61, "Cr2": 1.8, "Al": -0.08, "C": -0.06}, "spin_polarisation_at_fermi_level_percent": -8, "list_of_orders": [{"order": "the ground state's order (spins opposed in all of the Cr1–Cr2 pairs at 2.73 Å, none of the Cr2–Cr2 pairs at 4.60 Å and all of the Cr1–Cr2 pairs at 6.65 Å)", "energy_meV_per_magnetic_atom": -21}, {"order": "spins opposed in half of the Cr1–Cr2 pairs at 2.73 Å, none of the Cr2–Cr2 pairs at 4.60 Å and half of the Cr1–Cr2 pairs at 6.65 Å", "energy_meV_per_magnetic_atom": -13.3}, {"order": "parallel spins", "energy_meV_per_magnetic_atom": 0}]}, "ground_state": {"method": "r²SCAN", "program": "dft", "energy_above_hull_meV_per_atom": 34}, "notes_on_the_results": {"notes": ["By their coarse meshes of k-points, the list's energies can be several meV off.", "The polarisation is averaged over about 0.1 eV, and is negative since it favours the minority spin.", "Spins are opposed in all of the Cr1–Cr2 pairs at 2.77 Å and in none of the Cr1–Cr1 pairs at 2.95 Å.", "This is the lowest state found from 22 collinear starts. The list's distances and energies, per Cr, are from rougher runs with fewer k-points, on the structure relaxed from parallel spins. With the two compared states relaxed and with the full k-points, this state lies 30 meV per Cr below parallel spins. The list leaves out further states, from +8.4 up."]}}